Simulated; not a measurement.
{"formula": "BaZnPF", "space_group": "P4/nmm", "property": "shifts of the vibrations at Γ with pressure", "method": {"name": "harmonic modes at Γ, from force constants by perturbation theory in r²SCAN, in cells with 2% less and more volume, with the shape and atoms relaxed", "program": "The DFT code, with our own scripts for the modes and their slopes", "known_error": "In our tests on 14 insulators without moments, half of 62 measured slopes, all under 10 cm⁻¹ per GPa, were met within 0.4, and nine in ten within 1.1."}, "notes": ["A Grüneisen parameter is −d ln ν/d ln V, and a slope is that times the frequency over the bulk modulus, both at zero pressure and 0 K.", "In our tests, two codes' Grüneisen parameters differed by up to 0.15 for lines above 170 cm⁻¹, and mostly by up to 0.4 for those from 90 to 150, and none under 90 was compared. For a line near 90 cm⁻¹ that pressure softens fast, they were −5.9 and −4.4.", "Polar modes are taken at their transverse frequencies."], "values": {"highest_mode_slope_cm-1_per_GPa": 5.0, "highest_mode_gruneisen_parameter": 0.94, "least_gruneisen_parameter_of_modes_from_50_cm-1": 0.94, "modes": [{"frequency_cm-1": 72, "symmetry": "Eu", "allowed_in": "infrared", "gruneisen_parameter": 3.1, "slope_cm-1_per_GPa": 3.7, "kinetic_energy_and_motion": "Zn 56%, Ba 32%"}, {"frequency_cm-1": 82, "symmetry": "Eg", "allowed_in": "Raman", "gruneisen_parameter": 1.2, "slope_cm-1_per_GPa": 1.6, "kinetic_energy_and_motion": "Ba 93%"}, {"frequency_cm-1": 100, "symmetry": "A2u", "allowed_in": "infrared", "gruneisen_parameter": 2.3, "slope_cm-1_per_GPa": 3.8, "kinetic_energy_and_motion": "Ba 39%, Zn 39%, P 22%"}, {"frequency_cm-1": 115, "symmetry": "Eg", "allowed_in": "Raman", "gruneisen_parameter": 1.0, "slope_cm-1_per_GPa": 2.0, "kinetic_energy_and_motion": "Zn 73%, P 23%"}, {"frequency_cm-1": 130, "symmetry": "B1g", "allowed_in": "Raman", "gruneisen_parameter": 1.4, "slope_cm-1_per_GPa": 2.9, "kinetic_energy_and_motion": "Zn 100%"}, {"frequency_cm-1": 145, "symmetry": "A1g", "allowed_in": "Raman", "gruneisen_parameter": 1.2, "slope_cm-1_per_GPa": 2.8, "kinetic_energy_and_motion": "Ba 99%"}, {"frequency_cm-1": 194, "symmetry": "Eu", "allowed_in": "infrared", "gruneisen_parameter": 2.38, "slope_cm-1_per_GPa": 7.7, "kinetic_energy_and_motion": "P 79%, Zn 18%; stretches Zn–P"}, {"frequency_cm-1": 207, "symmetry": "Eu", "allowed_in": "infrared", "gruneisen_parameter": 1.57, "slope_cm-1_per_GPa": 5.4, "kinetic_energy_and_motion": "F 88%; stretches Ba–F"}, {"frequency_cm-1": 211, "symmetry": "B1g", "allowed_in": "Raman", "gruneisen_parameter": 1.74, "slope_cm-1_per_GPa": 6.1, "kinetic_energy_and_motion": "F 100%; stretches Ba–F"}, {"frequency_cm-1": 222, "symmetry": "Eg", "allowed_in": "Raman", "gruneisen_parameter": 2.09, "slope_cm-1_per_GPa": 7.7, "kinetic_energy_and_motion": "P 74%, Zn 25%; stretches Zn–P"}, {"frequency_cm-1": 239, "symmetry": "A2u", "allowed_in": "infrared", "gruneisen_parameter": 1.39, "slope_cm-1_per_GPa": 5.6, "kinetic_energy_and_motion": "F 51%, P 24%, Zn 22%; stretches Ba–F and Zn–P"}, {"frequency_cm-1": 274, "symmetry": "Eg", "allowed_in": "Raman", "gruneisen_parameter": 1.21, "slope_cm-1_per_GPa": 5.5, "kinetic_energy_and_motion": "F 98%; stretches Ba–F"}, {"frequency_cm-1": 288, "symmetry": "A1g", "allowed_in": "Raman", "gruneisen_parameter": 1.08, "slope_cm-1_per_GPa": 5.2, "kinetic_energy_and_motion": "P 99%; stretches Zn–P"}, {"frequency_cm-1": 320, "symmetry": "A2u", "allowed_in": "infrared", "gruneisen_parameter": 0.94, "slope_cm-1_per_GPa": 5.0, "kinetic_energy_and_motion": "P 42%, F 41%; stretches Zn–P and Ba–F"}], "bulk_modulus_GPa": 60, "percent_change_of_axes_for_1_percent_of_volume": {"a": 0.3, "c": 0.4}}, "structure": {"origin_choice": 2, "cell": {"a": 4.141, "c": 9.497}, "sites": [["Ba", "2c", 0.25, 0.25, 0.3312], ["Zn", "2a", 0.75, 0.25, 0], ["P", "2c", 0.25, 0.25, 0.8531], ["F", "2b", 0.75, 0.25, 0.5]], "relaxed_in": "r²SCAN", "starting_structure": "a measured one from the Crystallography Open Database"}, "ground_state": {"method": "r²SCAN", "program": "dft", "energy_above_hull_meV_per_atom": 0, "magnetic_order": "none"}, "notes_on_the_results": {"notes": ["A separate calculation of its harmonic spectrum, by frozen waves, found no imaginary mode at its own wavevectors.", "The remaining notes are on the crystal's structure and ground state.", "At its size, the gap in r²SCAN is typically 20 to 40% too narrow, by our tests, and can be under half the real one."]}, "run_times": {"this_property": ["r²SCAN relaxation in a fixed cell, 5 runs (8 atoms, 256 k-points): from 8 s (1 step) to 17 s (3 steps) on 4 vCPUs, summing to 62 s.", "r²SCAN DFPT Γ-point phonons with their ground state, 3 runs (8 atoms, 256 k-points): 22 to 25 s each on 16 vCPUs (AMD EPYC), summing to 69 s.", "Together these used 23 vCPU-minutes."]}}